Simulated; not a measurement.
{"material": "amorphous SiO₂/largely crystalline HfO₂ with an oxide layer of 75% Al and 25% B", "family": "dipole layers between amorphous silica and largely crystalline hafnia", "design": {"dopant": "Al", "codopant": "B", "share": 25}, "added_cations_1e14_per_cm2": {"Al": 5.44, "B": 1.81}, "method": "Learned potentials made this structure. NEP89 quenched the two films, and PET-MAD relaxed them, and then, with every mass set to 25 u, melted the middle of the stack at 5000 K, held it at 3200 K for 4.5 ps, cooled it to 1400 K in 9 ps and then to 100 K, and relaxed it. r²SCAN at 500 eV (PAW, Γ point, dipole correction) then relaxed it for up to 12 steps, towards 0.12 eV/Å. Atoms tagged 0 stayed where the potentials put them, and those tagged 2 moved as one body. The undoped stacks' and crystalline oxides' values were calculated beforehand in the DFT code, with the same PAW files. A threshold shift is the vacuum step of a blank, which is the same stack with a layer of HfO₂, less this stack's.", "check_against_measurements": "This method missed its check: for six elements, differences between mean shifts were 0.32 V off, where 0.25 was allowed and predicting no change gives 0.44. That supports a large change's direction, and not its size. The other quantities are unchecked. Measured with Al alone, in other stacks: +40 mV for each 10¹⁴/cm² (Suarez-Segovia et al., IEEE Electron Device Letters), and +0.12 V for 0.56 nm of its oxide (Zheng et al., IEEE Transactions on Electron Devices, 2022). No measured shift was compared for B.", "limits": "There is no silicon channel, gate metal or fixed charge, and the layer was put at the interface by hand. The potentials have no explicit long-range electrostatics. PET-MAD's energies favour large dipoles more than r²SCAN's do, so it probably exaggerates differences between layers. The slab's free faces can set its gap. The melt's height is fixed by an assumed volume for each oxide, which the added thickness mostly repeats.", "note": "This is one small glass. Its step scatters from glass to glass by 0.6 to 1.2 V, depending on the layer, so only the mean of many is a prediction. A state's shares are as the DFT code divides it among the atoms, and another division would give other shares.", "zero_of_the_shifts": "The blank only adds HfO₂ to HfO₂, which should shift nothing, yet its vacuum step lies 0.26 ± 0.05 V from that of the stack with no layer, for an unknown cause. So the zero of these shifts is unsure by about that much, and those from the blank were mostly more negative than the measured ones.", "threshold_shift_of_all_cells_V": {"mean": 0.13, "standard_error": 0.077, "cells": 128, "mean_from_the_stack_with_no_layer": 0.394}, "r2SCAN": {"vacuum_step_hafnia_less_silica_eV": -0.982, "slab_gap_eV": 4.401, "highest_filled_state_shares": {"O": 0.95, "Si": 0.0, "Hf": 0.02, "Al": 0.03, "B": 0.0}, "lowest_empty_state_shares": {"O": 0.39, "Si": 0.0, "Hf": 0.6, "Al": 0.01, "B": 0.0}, "threshold_shift_V": -0.045, "largest_force_left_eV_per_angstrom": 0.07, "dopants": {"Al": {"effective_coordination_number": 4.08, "oxygen_bond_angstrom": 1.78, "share_of_its_oxygens_on_Si": 0.14, "share_of_its_oxygens_on_Hf": 0.71}, "B": {"effective_coordination_number": 2.93, "oxygen_bond_angstrom": 1.364, "share_of_its_oxygens_on_Si": 0.0, "share_of_its_oxygens_on_Hf": 0.5}}, "Si_O_Si_bridges": 47, "oxygens_on_one_Si": 2, "O_O_bonds": 0}, "structure_from_the_learned_potentials": {"cell_angstrom": [10.5, 10.5, 28.0], "elements": "O Si O Si O O O O O O Si O Si O O O O Si O Si O O O Si O O Si O O O O Si Si Si O O Si O Si O O O O O O O Si Si Si O Si O Si Si O Si O O O O Si O Si Si O O O O O O Si O O Hf O O O O O O O Hf O O Hf O O Hf Hf Hf Hf O O O O O Hf O O O O O Hf O Hf Hf Hf O Hf O Hf Hf O O O Hf O Hf Hf O O O O Hf O O O O O O Hf O O Hf O O Hf O O Hf Hf O O O O Al Al Al O O B O O B O O O O O Al Al O O Al", "tags": "10001100010110110101101110011001111100011100111000100111100001000000010011211212221112221112221121211221212112211211211221221222211222112112221111111111111111111111", "positions_angstrom": [[1.065, 2.994, 10.215], [8.499, 0.38, 6.322], [6.005, 5.307, 7.914], [9.253, 5.872, 6.857], [6.706, 2.034, 11.969], [6.854, 3.738, 9.94], [2.183, 1.842, 8.103], [8.112, 10.235, 7.765], [0.698, 2.908, 6.182], [6.203, 9.01, 9.173], [9.8, 2.844, 7.029], [9.325, 5.356, 10.292], [0.966, 1.754, 9.183], [5.594, 0.103, 7.296], [2.768, 3.678, 11.967], [9.016, 1.035, 11.29], [1.512, 9.627, 7.771], [6.57, 8.504, 10.653], [10.091, 1.973, 8.366], [9.156, 6.879, 9.75], [4.316, 4.13, 9.647], [7.318, 10.379, 5.31], [6.842, 0.989, 9.633], [3.917, 4.586, 11.182], [7.031, 9.787, 11.582], [7.854, 5.862, 6.025], [1.434, 7.113, 6.008], [10.364, 9.497, 12.261], [2.95, 8.272, 9.721], [1.994, 0.681, 5.742], [9.397, 4.352, 7.396], [10.456, 7.854, 12.132], [10.498, 0.456, 11.566], [1.247, 3.154, 11.803], [9.417, 6.582, 12.633], [5.248, 7.812, 11.221], [5.011, 2.874, 6.107], [5.503, 6.865, 5.807], [4.252, 7.87, 5.815], [7.818, 7.492, 10.445], [3.014, 8.588, 12.363], [0.817, 0.446, 10.154], [9.069, 6.907, 8.12], [4.816, 9.271, 5.099], [10.422, 7.658, 10.495], [3.352, 6.104, 11.21], [6.685, 3.616, 11.574], [2.5, 8.381, 8.163], [2.096, 2.129, 6.498], [8.59, 2.023, 6.3], [3.602, 7.738, 11.149], [5.71, 4.23, 5.526], [5.738, 3.947, 8.79], [9.314, 5.084, 11.894], [7.94, 4.352, 12.279], [7.405, 0.822, 11.156], [0.109, 4.189, 12.333], [1.685, 7.072, 7.627], [0.053, 6.23, 5.889], [9.991, 10.393, 6.016], [1.025, 9.971, 6.241], [4.191, 3.919, 14.99], [6.66, 10.376, 8.478], [6.28, 5.552, 6.313], [3.852, 8.416, 7.281], [5.303, 1.534, 5.225], [3.381, 3.003, 6.073], [5.571, 2.79, 7.652], [1.128, 8.597, 5.413], [0.934, 1.595, 12.489], [5.718, 0.02, 5.672], [2.946, 6.941, 5.322], [10.329, 0.039, 17.021], [7.463, 6.949, 15.967], [6.405, 9.261, 21.081], [7.186, 8.943, 15.528], [1.068, 0.155, 19.247], [6.402, 4.014, 21.083], [2.974, 2.948, 17.63], [8.155, 3.688, 22.894], [8.155, 8.94, 22.894], [4.653, 5.129, 21.376], [3.502, 6.725, 14.337], [2.805, 5.384, 16.938], [9.779, 1.467, 18.62], [9.903, 9.262, 21.078], [1.161, 1.246, 22.841], [8.153, 10.377, 21.368], [1.135, 3.725, 16.873], [2.541, 1.473, 18.89], [4.037, 2.3, 15.974], [9.907, 1.288, 20.887], [4.655, 1.246, 22.84], [2.901, 4.016, 21.083], [0.876, 2.695, 18.831], [1.678, 9.929, 14.811], [4.655, 10.376, 21.369], [1.557, 7.625, 15.746], [1.152, 3.686, 22.901], [3.147, 8.127, 18.155], [10.475, 8.233, 18.092], [6.404, 6.539, 20.891], [2.903, 7.792, 22.473], [8.002, 7.461, 17.816], [2.903, 2.539, 22.468], [6.603, 4.144, 18.569], [9.904, 2.542, 22.469], [9.879, 2.67, 16.866], [0.049, 6.412, 15.034], [1.149, 8.939, 22.895], [1.154, 5.127, 21.376], [9.795, 6.428, 18.672], [8.284, 10.341, 19.113], [2.906, 1.292, 20.881], [7.878, 2.514, 18.914], [3.06, 6.168, 18.689], [4.65, 3.686, 22.897], [8.682, 9.331, 17.128], [1.386, 9.212, 16.948], [9.907, 4.011, 21.082], [8.147, 1.249, 22.838], [1.195, 5.573, 19.225], [1.16, 6.499, 22.845], [1.152, 10.378, 21.368], [9.358, 7.906, 15.642], [2.908, 6.542, 20.889], [2.902, 9.267, 21.086], [9.903, 6.538, 20.891], [8.156, 6.498, 22.847], [7.851, 0.77, 16.826], [6.539, 0.95, 18.536], [6.402, 1.289, 20.882], [4.655, 8.936, 22.894], [6.405, 7.79, 22.473], [2.93, 0.12, 17.319], [7.127, 4.879, 16.748], [9.904, 7.794, 22.47], [4.781, 5.138, 19.168], [10.346, 5.488, 16.971], [6.402, 2.541, 22.466], [8.156, 5.128, 21.374], [4.654, 6.496, 22.851], [1.341, 4.804, 14.966], [4.547, 0.276, 19.312], [4.313, 8.755, 15.017], [8.764, 1.854, 15.701], [3.073, 5.22, 15.179], [4.138, 9.561, 18.097], [8.49, 5.442, 14.959], [1.91, 2.19, 15.473], [7.811, 4.389, 15.604], [8.21, 5.191, 19.26], [5.305, 4.344, 12.012], [4.522, 7.396, 14.984], [0.976, 7.459, 13.332], [9.743, 1.13, 14.506], [5.565, 2.517, 17.695], [5.71, 9.749, 17.41], [5.129, 0.9, 15.188], [5.663, 9.825, 15.607], [0.949, 1.018, 14.551], [7.735, 3.147, 15.189], [5.517, 6.752, 15.593], [2.414, 8.388, 14.063]]}, "structure_after_r2SCAN": {"cell_angstrom": [10.5, 10.5, 28.0], "elements": "O Si O Si O O O O O O Si O Si O O O O Si O Si O O O Si O O Si O O O O Si Si Si O O Si O Si O O O O O O O Si Si Si O Si O Si Si O Si O O O O Si O Si Si O O O O O O Si O O Hf O O O O O O O Hf O O Hf O O Hf Hf Hf Hf O O O O O Hf O O O O O Hf O Hf Hf Hf O Hf O Hf Hf O O O Hf O Hf Hf O O O O Hf O O O O O O Hf O O Hf O O Hf O O Hf Hf O O O O Al Al Al O O B O O B O O O O O Al Al O O Al", "tags": "10001100010110110101101110011001111100011100111000100111100001000000010011211212221112221112221121211221212112211211211221221222211222112112221111111111111111111111", "positions_angstrom": [[1.082, 3.016, 10.176], [8.499, 0.38, 6.322], [6.005, 5.307, 7.914], [9.253, 5.872, 6.857], [6.74, 2.058, 11.958], [6.869, 3.734, 9.915], [2.183, 1.842, 8.103], [8.112, 10.235, 7.765], [0.698, 2.908, 6.182], [6.247, 8.991, 9.157], [9.8, 2.844, 7.029], [9.376, 5.354, 10.254], [0.967, 1.758, 9.174], [5.594, 0.103, 7.296], [2.79, 3.701, 11.927], [9.025, 1.025, 11.263], [1.512, 9.627, 7.771], [6.631, 8.493, 10.634], [10.091, 1.973, 8.366], [9.211, 6.88, 9.73], [4.314, 4.111, 9.618], [7.318, 10.379, 5.31], [6.83, 0.987, 9.632], [3.934, 4.597, 11.14], [7.024, 9.791, 11.574], [7.854, 5.862, 6.025], [1.434, 7.113, 6.008], [10.424, 9.471, 12.178], [2.999, 8.278, 9.69], [1.994, 0.681, 5.742], [9.397, 4.352, 7.396], [10.575, 7.85, 12.013], [10.509, 0.457, 11.541], [1.28, 3.159, 11.759], [9.543, 6.594, 12.557], [5.346, 7.702, 11.149], [5.011, 2.874, 6.107], [5.503, 6.865, 5.807], [4.252, 7.87, 5.815], [7.915, 7.528, 10.46], [3.203, 8.662, 12.256], [0.813, 0.444, 10.119], [9.069, 6.907, 8.12], [4.816, 9.271, 5.099], [10.516, 7.649, 10.386], [3.369, 6.11, 11.136], [6.702, 3.633, 11.547], [2.5, 8.381, 8.163], [2.096, 2.129, 6.498], [8.59, 2.023, 6.3], [3.699, 7.724, 11.076], [5.71, 4.23, 5.526], [5.738, 3.947, 8.79], [9.35, 5.086, 11.853], [7.941, 4.42, 12.216], [7.411, 0.826, 11.149], [0.107, 4.15, 12.298], [1.685, 7.072, 7.627], [0.053, 6.23, 5.889], [9.991, 10.393, 6.016], [1.025, 9.971, 6.241], [4.391, 3.787, 14.684], [6.66, 10.376, 8.478], [6.28, 5.552, 6.313], [3.852, 8.416, 7.281], [5.303, 1.534, 5.225], [3.381, 3.003, 6.073], [5.571, 2.79, 7.652], [1.128, 8.597, 5.413], [1.035, 1.583, 12.39], [5.718, 0.02, 5.672], [2.946, 6.941, 5.322], [10.526, -0.039, 16.698], [7.69, 6.84, 15.619], [6.648, 9.177, 20.724], [7.409, 8.838, 15.172], [1.351, 0.018, 18.868], [6.646, 3.93, 20.725], [3.22, 2.885, 17.32], [8.398, 3.604, 22.536], [8.398, 8.856, 22.536], [4.896, 5.045, 21.018], [3.686, 6.634, 14.049], [3.044, 5.315, 16.61], [9.983, 1.386, 18.274], [10.147, 9.178, 20.72], [1.404, 1.162, 22.483], [8.396, 10.293, 21.01], [1.357, 3.629, 16.573], [2.796, 1.379, 18.541], [4.258, 2.175, 15.665], [10.15, 1.204, 20.529], [4.898, 1.162, 22.483], [3.144, 3.931, 20.726], [1.105, 2.568, 18.478], [1.866, 9.872, 14.605], [4.898, 10.292, 21.011], [1.765, 7.569, 15.51], [1.395, 3.602, 22.543], [3.378, 8.061, 17.851], [10.649, 8.15, 17.786], [6.647, 6.454, 20.534], [3.146, 7.708, 22.115], [8.19, 7.357, 17.462], [3.146, 2.455, 22.11], [6.826, 4.058, 18.235], [10.147, 2.458, 22.111], [10.074, 2.583, 16.519], [0.291, 6.318, 14.764], [1.392, 8.855, 22.537], [1.397, 5.043, 21.018], [10.018, 6.336, 18.346], [8.514, 10.261, 18.776], [3.149, 1.208, 20.523], [8.104, 2.427, 18.564], [3.294, 6.094, 18.35], [4.893, 3.602, 22.539], [8.876, 9.228, 16.782], [1.599, 9.164, 16.723], [10.15, 3.927, 20.724], [8.39, 1.165, 22.48], [1.434, 5.472, 18.876], [1.403, 6.415, 22.487], [1.396, 10.294, 21.01], [9.567, 7.803, 15.328], [3.152, 6.458, 20.531], [3.145, 9.183, 20.728], [10.146, 6.454, 20.533], [8.399, 6.414, 22.489], [8.048, 0.671, 16.49], [6.762, 0.86, 18.199], [6.645, 1.205, 20.524], [4.898, 8.852, 22.536], [6.648, 7.706, 22.115], [3.213, 0.066, 16.958], [7.325, 4.775, 16.414], [10.147, 7.71, 22.112], [5.015, 5.057, 18.818], [10.584, 5.39, 16.669], [6.645, 2.457, 22.108], [8.399, 5.044, 21.016], [4.897, 6.412, 22.493], [1.576, 4.714, 14.656], [4.784, 0.181, 18.96], [4.503, 8.641, 14.795], [8.942, 1.753, 15.378], [3.301, 5.108, 14.865], [4.39, 9.471, 17.736], [8.765, 5.302, 14.687], [2.087, 2.109, 15.209], [8.028, 4.274, 15.294], [8.44, 5.101, 18.906], [5.322, 4.368, 11.964], [4.727, 7.287, 14.674], [1.195, 7.407, 13.085], [9.897, 0.969, 14.206], [5.785, 2.418, 17.368], [5.971, 9.645, 17.074], [5.345, 0.783, 14.85], [5.897, 9.721, 15.27], [1.107, 0.928, 14.342], [7.92, 3.04, 14.855], [5.762, 6.622, 15.184], [2.601, 8.343, 13.905]]}, "run_times": ["melt and quench of 2 cells with the learned potential PET-MAD, 64 runs (164 atoms): 2,180 to 7,327 s each on 4 vCPUs (AMD EPYC, Intel Xeon).", "r²SCAN relaxation, 128 runs (164 atoms): 112 to 1,046 s each on 16 vCPUs (AMD EPYC, Intel Xeon).", "HSE06 single point, 4 runs (164 atoms): 366 to 703 s each on 16 vCPUs (AMD EPYC)."]}